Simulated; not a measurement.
{"formula": "Cu3AlS4", "space_group": "I-42m", "property": "band gap", "method": {"name": "HSE06, without phonons or spin–orbit coupling", "program": "dft", "known_error": "In our tests HSE06 closed several narrow gaps, of up to 0.3 eV, and an optical one of 0.75 eV. A zero can also be false where the real crystal has a lower symmetry."}, "notes": ["The calculation keeps the crystal's symmetry, so it could miss a gap that needs orbitals or charges to order, or atoms to pair."], "structure": {"cell": {"a": 5.209, "c": 10.554}, "sites": [["Cu", "2a", 0, 0, 0], ["Cu", "4d", 0, 0.5, 0.25], ["Al", "2b", 0, 0, 0.5], ["S", "8i", 0.2501, 0.2501, 0.3752]], "relaxed_in": "r²SCAN", "starting_structure": "a calculated one from the Alexandria database"}, "values": {"band_gap_eV": 0.0}, "ground_state": {"method": "r²SCAN", "program": "dft", "energy_above_hull_meV_per_atom": 11, "band_gap_eV": 0.0, "magnetic_order": "none"}, "notes_on_the_results": {"notes": ["The remaining notes are on the crystal's structure and ground state.", "The crystal lies 11 meV per atom above another structure of this formula, one from our own calculations in space group Amm2."]}, "run_times": {"this_property": ["HSE06 single point with band energies (8 atoms, 5×5×5 k-mesh, bands at 8 k-points): 80 s on 16 vCPUs (AMD EPYC).", "HSE06 single point (8 atoms, 5×5×5 k-mesh): 17 s on 16 vCPUs (AMD EPYC).", "Together these used 26 vCPU-minutes."]}}